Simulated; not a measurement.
{"material": "amorphous Al₅₂Ti₄₀Sc₈ oxide", "family": "amorphous high-κ oxides", "design": {"base": "Al", "second": "Sc", "second_percent": 8, "third": "Ti", "third_percent": 40, "fourth": null, "fourth_percent": 0, "nitrogen": 0}, "nominal_atomic_percent": {"Al": 19.26, "O": 62.96, "Sc": 2.96, "Ti": 14.81}, "method": "One cell of this glass, which learned potentials quenched from the melt and DFT then relaxed. One cell's values scatter about the glass's. Springs kept the hot anions from pairing. So fast a quench leaves more disorder than a real glass has, and the composition may really crystallise or unmix. VASP then calculated the cells in r²SCAN+rVV10 at one k-point, without spin. A cell counts as relaxed if no force is over 0.15 eV/Å. A learned potential proposes how the ions follow a strain or a field, and directions in which it slides are pinned. That can leave one cell's modulus a fifth too high. The moduli are Voigt's averages, an upper bound. Neighbours are counted within 1.32 times the cation's usual distance to its three nearest anions, and their means are over the cations. The mean bond length averages each kind of bond's median. The formation energy is from the elements' crystals and molecules, whose runs had their own cutoff and k-meshes, with no correction. The electrons' responses are plain r²SCAN's. The spectrum is of independent electrons on a finer mesh, with the empty bands raised by HSE06's shift. Tauc's line is fitted where α is 30,000 to 200,000 per cm, and no gap is given where it ends well below the cells' lowest transitions. The index is at 633 nm, from ε∞ in a finite field, with that spectrum's dispersion.", "check_against_measurements": {"summary": "Against measurements on dense films and bulk glasses of oxides and oxynitrides, this method's mean error, and its root-mean-square error in a change, were: density 1% low and 5% (45 cases); Young's modulus 18% low and 21% (29 cases); index 1% high and 3% (34 cases); dielectric constant κ 3% low and 37% (76 cases); Tauc gap 13% low and 23% (31 cases, and 1 with no value). Over amorphous materials of all sorts, they were 1% high and 2% for 50 bond lengths, and 1% high and 13% for 53 coordination numbers. No formation energy or thermal conductivity was compared.", "properties": {"density": {"bar": "met", "least_change_taken_as_resolved": "12%"}, "Young's modulus": {"bar": "missed, with an error in a change of 21% (23% among films), against a bar of 11% and 64% for predicting no change", "least_change_taken_as_resolved": "26%"}, "refractive index": {"bar": "missed, with an error in a change of 4.1% among films, against a bar of 3.5% and 19% for predicting no change", "least_change_taken_as_resolved": "7%"}, "dielectric constant κ": {"bar": "missed, with an error in a change of 37% (45% among films), against a bar of 15% and 90% for predicting no change", "least_change_taken_as_resolved": "57%"}, "Tauc gap": {"bar": "missed, with an error in a change of 23%, against a bar of 9% and 39% for predicting no change", "least_change_taken_as_resolved": "26%"}, "mean bond length": {"bar": "missed, with an error in a change of 2.7% among films, against a bar of 2% and 22% for predicting no change", "least_change_taken_as_resolved": "4%"}, "mean coordination number": {"bar": "missed, with an error in a change of 13% (15% among films), against a bar of 10% and 69% for predicting no change", "least_change_taken_as_resolved": "17%"}}}, "atoms_in_the_cell": {"Al": 19, "O": 63, "Sc": 3, "Ti": 15}, "density_g_per_cm3": 3.682, "youngs_modulus_gpa": 145.887, "mean_coordination": 5.216, "mean_bond_length_angstrom": 1.905, "formation_energy_ev_per_atom": -3.3, "bulk_modulus_gpa": 133.6, "shear_modulus_gpa": 55.344, "failures": [], "structure_from_the_learned_potential": {"cubic_cell_side_angstrom": 10.231, "positions_angstrom": {"Al": [[6.034, 8.487, 8.41], [0.085, 1.487, 4.04], [8.476, 7.743, 6.35], [4.652, 2.302, 2.614], [9.35, 2.865, 9.459], [7.372, 3.859, 3.844], [2.242, 7.061, 3.255], [0.545, 8.555, 1.038], [10.105, 9.32, 8.699], [7.858, 0.368, 9.535], [2.616, 0.036, 2.715], [9.788, 7.659, 3.51], [3.506, 6.355, 8.657], [3.456, 1.781, 5.709], [6.191, 10.158, 6.242], [7.364, 6.763, 4.04], [8.98, 1.553, 6.897], [5.108, 1.325, 9.687], [3.463, 8.008, 0.811]], "O": [[2.942, 0.064, 5.912], [5.184, 6.748, 7.913], [5.101, 3.969, 5.902], [7.378, 1.232, 6.373], [6.697, 4.675, 7.687], [6.341, 2.515, 3.32], [3.415, 2.562, 4.108], [9.34, 8.736, 2.118], [4.87, 8.866, 1.214], [8.23, 1.87, 0.204], [2.307, 1.499, 1.584], [9.628, 4.425, 0.037], [2.982, 5.311, 7.317], [2.208, 9.005, 1.493], [8.471, 6.211, 8.371], [3.985, 4.002, 2.161], [5.695, 9.279, 4.743], [9.108, 0.6, 8.336], [0.807, 2.479, 9.189], [6.705, 4.94, 0.636], [8.508, 3.765, 2.43], [1.938, 5.63, 9.632], [8.876, 1.352, 3.083], [3.506, 0.564, 9.32], [4.467, 5.57, 10.005], [8.893, 6.544, 0.767], [5.101, 1.439, 6.118], [5.692, 2.461, 8.487], [2.223, 5.537, 4.31], [0.535, 10.185, 0.098], [8.914, 6.074, 3.334], [6.599, 7.547, 2.562], [3.054, 3.245, 9.692], [7.182, 6.374, 5.854], [6.196, 10.182, 9.238], [6.542, 7.491, 9.852], [7.057, 10.129, 1.897], [7.949, 3.731, 5.493], [0.478, 7.771, 9.611], [0.732, 3.121, 4.088], [2.552, 7.971, 6.692], [3.289, 8.541, 3.705], [0.786, 6.981, 2.188], [4.837, 9.274, 7.223], [4.538, 6.803, 5.233], [2.439, 2.705, 6.841], [4.322, 0.539, 2.974], [5.483, 1.93, 1.042], [8.438, 8.177, 4.604], [8.773, 3.103, 7.788], [1.232, 0.196, 3.771], [10.112, 1.042, 5.728], [7.217, 8.797, 7.106], [1.392, 10.073, 7.956], [0.412, 4.932, 7.733], [9.922, 8.486, 7.073], [3.418, 6.567, 1.878], [1.352, 4.391, 1.828], [0.983, 7.766, 4.58], [8.538, 9.035, 9.896], [6.365, 5.276, 3.649], [3.311, 8.027, 9.278], [9.59, 6.132, 5.943]], "Sc": [[1.394, 6.292, 6.118], [1.029, 9.528, 5.778], [5.364, 5.654, 1.95]], "Ti": [[2.026, 3.806, 8.129], [5.473, 5.662, 6.32], [7.898, 8.039, 1.07], [9.654, 5.081, 1.899], [5.616, 9.4, 2.715], [6.259, 2.797, 6.857], [8.601, 4.89, 6.847], [7.538, 1.732, 2.019], [6.401, 5.688, 9.325], [4.048, 8.523, 5.368], [2.195, 3.871, 3.495], [2.887, 4.61, 0.64], [1.851, 1.212, 10.116], [3.05, 9.449, 7.951], [10.044, 6.038, 9.307]]}}, "structure_relaxed_by_dft": {"cubic_cell_side_angstrom": 10.229, "positions_angstrom": {"Al": [[6.039, 8.484, 8.412], [0.074, 1.482, 4.041], [8.468, 7.734, 6.353], [4.651, 2.304, 2.612], [9.359, 2.876, 9.473], [7.371, 3.865, 3.839], [2.242, 7.056, 3.269], [0.547, 8.546, 1.047], [10.108, 9.303, 8.699], [7.867, 0.361, 9.538], [2.613, 0.027, 2.72], [9.783, 7.667, 3.514], [3.515, 6.356, 8.658], [3.453, 1.78, 5.695], [6.206, 10.156, 6.237], [7.352, 6.773, 4.046], [8.982, 1.556, 6.909], [5.106, 1.322, 9.687], [3.466, 8.006, 0.812]], "O": [[2.937, 0.063, 5.916], [5.194, 6.756, 7.916], [5.084, 3.965, 5.888], [7.377, 1.246, 6.376], [6.689, 4.666, 7.668], [6.341, 2.52, 3.317], [3.409, 2.559, 4.091], [9.33, 8.733, 2.115], [4.879, 8.86, 1.211], [8.242, 1.865, 0.201], [2.309, 1.487, 1.574], [9.641, 4.431, 0.042], [2.996, 5.315, 7.317], [2.213, 9.006, 1.486], [8.473, 6.202, 8.356], [3.998, 4.003, 2.148], [5.696, 9.273, 4.741], [9.105, 0.573, 8.324], [0.815, 2.476, 9.205], [6.7, 4.935, 0.63], [8.499, 3.783, 2.424], [1.943, 5.629, 9.624], [8.86, 1.361, 3.087], [3.509, 0.565, 9.315], [4.468, 5.577, 10.007], [8.901, 6.541, 0.758], [5.098, 1.428, 6.096], [5.686, 2.449, 8.482], [2.205, 5.535, 4.32], [0.523, 10.17, 0.103], [8.9, 6.09, 3.329], [6.6, 7.55, 2.56], [3.084, 3.259, 9.665], [7.146, 6.399, 5.849], [6.199, 10.172, 9.25], [6.549, 7.484, 9.853], [7.058, 10.13, 1.878], [7.934, 3.736, 5.492], [0.484, 7.765, 9.617], [0.715, 3.12, 4.084], [2.561, 7.97, 6.703], [3.26, 8.548, 3.715], [0.788, 6.984, 2.201], [4.843, 9.277, 7.222], [4.508, 6.8, 5.224], [2.454, 2.702, 6.838], [4.321, 0.535, 2.968], [5.483, 1.926, 1.043], [8.439, 8.179, 4.61], [8.792, 3.102, 7.799], [1.228, 0.198, 3.773], [10.104, 1.042, 5.731], [7.223, 8.801, 7.109], [1.391, 10.068, 7.955], [0.426, 4.94, 7.724], [9.935, 8.446, 7.08], [3.416, 6.571, 1.888], [1.367, 4.392, 1.832], [0.975, 7.76, 4.595], [8.541, 9.022, 9.892], [6.362, 5.281, 3.642], [3.319, 8.026, 9.279], [9.568, 6.121, 5.932]], "Sc": [[1.38, 6.305, 6.136], [1.022, 9.529, 5.787], [5.364, 5.67, 1.947]], "Ti": [[2.036, 3.807, 8.128], [5.448, 5.661, 6.312], [7.888, 8.038, 1.068], [9.656, 5.092, 1.905], [5.622, 9.404, 2.711], [6.235, 2.792, 6.844], [8.605, 4.877, 6.85], [7.528, 1.737, 2.011], [6.418, 5.68, 9.31], [4.048, 8.527, 5.367], [2.183, 3.876, 3.499], [2.899, 4.603, 0.638], [1.842, 1.187, 10.11], [3.056, 9.453, 7.947], [10.061, 6.034, 9.304]]}}, "run_times": ["melt and quench on the learned potential PET-MAD-S 1.6 (with VASP's single points, to correct its pressure), 6 runs (97 to 100 atoms): 4,310 to 6,159 s each on 4 vCPUs (AMD EPYC).", "r²SCAN+rVV10 relaxation in VASP, 6 runs (97 to 100 atoms): 573 to 7,699 s each on 16 vCPUs (AMD EPYC, Intel Xeon).", "r²SCAN response to a field in VASP, 4 runs (97 to 100 atoms): 1,252 to 1,912 s each on 16 vCPUs (AMD EPYC).", "r²SCAN+rVV10 force constants in VASP, 4 runs (97 to 100 atoms): 495 to 1,431 s each on 16 vCPUs (AMD EPYC, Intel Xeon).", "r²SCAN+rVV10 elastic constants in VASP, 5 runs (97 to 100 atoms): 977 to 3,124 s each on 16 vCPUs (AMD EPYC, Intel Xeon).", "HSE06 levels in VASP, 4 runs (97 to 100 atoms): 132 to 236 s each on 16 vCPUs (AMD EPYC, Intel Xeon).", "r²SCAN optical spectrum in VASP, 4 runs (97 to 100 atoms): 499 to 1,537 s each on 16 vCPUs (AMD EPYC, Intel Xeon)."]}